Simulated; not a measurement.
{"formula": "Gd3ScO", "space_group": "Pm-3m", "property": "magnetic moments under pressure", "method": {"name": "r²SCAN, from cells of slightly less and more volume with the shape and atoms relaxed, at 0 K", "program": "dft", "known_error": "In our tests of r²SCAN on three strongly magnetic metals, the net moment's fall with pressure was within 12% of the measured one in two of them, but three times too small in YFe₂, and in 29 crystals whose d ln m/d ln V was 1 or more, another meta-GGA found no magnetic order in half, and typically differed by a factor of two in the rest."}, "notes": ["The remaining notes are on the crystal's structure and ground state.", "r²SCAN can give a metal moments that are too large, or that the real one lacks, and can choose the wrong order."], "caution": "The crystal's structure or ground state is in some doubt; see the notes after the results.", "values": {"log_moment_slope_with_log_volume": 0.18, "hydrostatic_bulk_modulus_GPa": 63.7}, "structure": {"cell": {"a": 4.921}, "sites": [["Gd", "3c", 0, 0.5, 0.5], ["Sc", "1a", 0, 0, 0], ["O", "1b", 0.5, 0.5, 0.5]], "relaxed_in": "r²SCAN", "starting_structure": "a calculated one from the Alexandria database"}, "ground_state": {"method": "r²SCAN", "program": "dft", "energy_above_hull_meV_per_atom": 116, "magnetic_order": "antiferromagnetic"}, "notes_on_the_results": {"notes": ["With 2% less and more volume (steps of 0.02 in ln V), and the shape and atoms relaxed, in the same magnetic order, the pressure changes by +1.31 and −1.24 GPa, which is a bulk modulus of 63.7 GPa.", "The integral of the spin density's size, which is 4.76 μB per atom, changes by −0.38% when squeezed and by +0.34% when stretched, so d ln m/d ln V is 0.18.", "The remaining notes are on the crystal's structure and ground state.", "In its magnetic order, a distortion strains the crystal by up to 0.6% and shifts atoms by up to 0.06 Å, which is averaged out in the structure that is given."]}, "run_times": {"this_property": ["r²SCAN relaxation in a fixed cell, 5 runs (10 atoms, 384 k-points, spin-polarised): from 26 s (1 step) to 47 s (3 steps) on 16 vCPUs (AMD EPYC), summing to 3.3 min."]}}